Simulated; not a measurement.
{"formula": "PdGeSeS2", "space_group": "C2/m", "property": "Seebeck coefficient against doping and temperature", "of": {"carriers": "holes"}, "method": {"name": "Boltzmann equation at a constant relaxation time, on HSE06's bands with spin–orbit coupling, as our own script fitted them to its levels and r²SCAN's", "program": "The DFT code and BoltzTraP2 26.3.1", "known_error": "In our only tests with gaps over 1 eV in r²SCAN, on three oxides and TiCoSb, whose gaps reach 2.2 eV, it fell short of all 14 measured coefficients, typically by a third."}, "notes": ["BoltzTraP2 interpolated the bands from 333 k-points that symmetry leaves distinct, and misses further points near the edges by about 3 meV.", "Each mass is that of one parabolic band with as many holes and the same conductivity or Seebeck coefficient.", "The values without an axis are for grains of all orientations side by side. In so low a symmetry the axes are the conductivity's principal ones, which are found anew at each doping and temperature.", "While one sign of carrier conducts, the coefficient depends on how the relaxation time changes with energy, and not on its length. The second set of values has scattering in proportion to the density of states, which in doped crystals missed measurements by more, nearly always falling short, and sometimes had the wrong sign.", "Doping only moves the Fermi level in the static crystal's bands, which is crude at 10²¹ per cm³. Phonon drag and polarons are left out, and whether the crystal can be so doped or so heated isn't calculated.", "The remaining notes are on the crystal's structure and ground state.", "The gap in r²SCAN+rVV10 is typically 20 to 30% too narrow, by our tests."], "caution": "Some of these results are doubtful; see the notes after them.", "values": {"net_doping_per_cm3": [1e+18, 1e+19, 1e+20, 1e+21], "seebeck_coefficient_microvolt_per_K": {"300 K": [507, 311, 136, 32], "600 K": [601, 403, 213, 83], "900 K": [674, 476, 284, 136]}, "seebeck_coefficient_with_scattering_by_density_of_states_microvolt_per_K": {"300 K": [452, 258, 90, -41], "600 K": [540, 343, 154, -8], "900 K": [598, 400, 206, 32]}, "seebeck_coefficient_by_axis_microvolt_per_K": {"best conducting": {"300 K": [504, 308, 134, 12], "600 K": [591, 393, 202, 49], "900 K": [650, 452, 258, 93]}, "second": {"300 K": [514, 319, 144, 54], "600 K": [626, 428, 241, 123], "900 K": [720, 522, 331, 186]}, "third": {"300 K": [509, 313, 132, 47], "600 K": [599, 401, 210, 97], "900 K": [674, 477, 285, 143]}}, "conductivity_over_relaxation_time_1e18_per_ohm_m_s": {"300 K": [0.03, 0.3, 3.0, 17], "600 K": [0.027, 0.26, 2.5, 15], "900 K": [0.02, 0.2, 1.9, 13]}, "conductivity_over_relaxation_time_by_axis_1e18_per_ohm_m_s": {"best conducting": {"300 K": [0.054, 0.54, 5.2, 27], "600 K": [0.046, 0.45, 4.3, 23], "900 K": [0.032, 0.31, 3.0, 18]}, "second": {"300 K": [0.019, 0.19, 1.9, 17], "600 K": [0.019, 0.19, 1.9, 15], "900 K": [0.017, 0.17, 1.6, 14]}, "third": {"300 K": [0.017, 0.17, 1.7, 8.5], "600 K": [0.015, 0.15, 1.4, 8.4], "900 K": [0.011, 0.11, 1.1, 7.4]}}, "fermi_level_below_the_valence_band_top_eV": {"300 K": [-0.09, -0.02, 0.06, 0.26], "600 K": [-0.23, -0.11, 0.02, 0.22], "900 K": [-0.42, -0.24, -0.05, 0.17]}, "conductivity_mass_in_electron_masses": {"300 K": [0.94, 0.94, 0.95, 1.6], "600 K": [1.1, 1.1, 1.1, 1.8], "900 K": [1.4, 1.4, 1.5, 2.2]}, "seebeck_mass_in_electron_masses": {"300 K": [1.1, 1.1, 1.1, 1.1], "600 K": [1.1, 1.1, 1.2, 1.4], "900 K": [1.4, 1.4, 1.4, 1.8]}, "highest_power_factor_over_relaxation_time_1e10_W_per_m_K2_s": {"300 K": 5.4, "600 K": 13, "900 K": 24}, "doping_at_that_power_factor_per_cm3": {"300 K": 1e+20, "600 K": 2e+20, "900 K": 1e+21}, "seebeck_coefficient_at_that_power_factor_microvolt_per_K": {"300 K": 131, "600 K": 157, "900 K": 136}, "gap_of_these_bands_eV": 2.03}, "structure": {"cell": {"a": 14.324, "b": 3.502, "c": 9.364, "beta": 107.33}, "sites": [["Pd", "4i", 0.1174, 0, 0.4823], ["Ge", "4i", 0.4152, 0, 0.1904], ["Se", "4i", 0.4118, 0, 0.7071], ["S", "4i", 0.1294, 0, 0.9646], ["S", "4i", 0.3251, 0, 0.3476]], "relaxed_in": "r²SCAN+rVV10", "starting_structure": "a calculated one from the Open Quantum Materials Database"}, "ground_state": {"method": "r²SCAN+rVV10", "program": "dft", "energy_above_hull_meV_per_atom": 2, "magnetic_order": "none"}, "notes_on_the_results": {"notes": ["The bands are r²SCAN's, corrected by a fit to HSE06's own levels at 51 k-points. Near the edges the fit misses a point that is left out of it by about 12 meV, on average.", "The bands have a gap of 2.03 eV, against a gap of 1.25 eV in r²SCAN with spin–orbit coupling.", "Within 0.3 eV of their top, the valence bands have maxima at the zone-boundary point k = (0, 0, 0.5) (one valley) and at a point near k = (0.19, 0, −0.29) (2 valleys, 0.27 eV lower). Here k is in the reciprocal axes of the conventional cell. Valleys with a barrier of under 15 meV between them count as one.", "The highest power factor is sought among the dopings of 10¹⁷ to 10²¹ per cm³ that give the coefficient the carriers' own sign, and leave the Fermi level within 0.5 eV of the gap. At 900 K it is still rising at one of those limits."]}, "run_times": {"this_property": ["r²SCAN single point, 2 runs (10 atoms): 11 s (60 k-points) and 23 s (225 k-points) on 4 vCPUs (AMD EPYC).", "r²SCAN single point with band energies (10 atoms, 60 k-points, bands at 104 k-points): 9 s on 16 vCPUs (AMD EPYC).", "r²SCAN single point with band energies, 2 runs (10 atoms, 60 k-points): 13 s (bands at 26 k-points) and 16 s (bands at 32 k-points) on 4 vCPUs (AMD EPYC).", "r²SCAN+SOC single point with band energies, 7 runs (10 atoms, 60 k-points): from 13 s (bands at 9 k-points) to 30 s (bands at 93 k-points) on 16 vCPUs (AMD EPYC), summing to 2.5 min.", "Gaussian-process model of a hybrid's correction to the bands, 4 runs: 2 to 3 s each on 4 vCPUs (AMD EPYC), summing to 9 s.", "HSE06+SOC single point with band energies, 3 runs (10 atoms, 25 k-points, light settings): from 75 s (bands at 12 k-points) to 87 s (bands at 18 k-points) on 16 vCPUs, summing to 4.0 min.", "BoltzTraP2, band interpolation and Boltzmann transport (10 atoms, 10 bands, 333 irreducible k-points): 9 s on 4 vCPUs (AMD EPYC).", "BoltzTraP2, band interpolation and search for valleys (10 atoms, 10 bands, 333 irreducible k-points): 5 s on 4 vCPUs (AMD EPYC).", "Together these used 1.9 vCPU-hours."]}}